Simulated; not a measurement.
{"title": "Selective deposition: binding and first reactions of HfCpCl₃ [trichloro(cyclopentadienyl)hafnium] on bare Mo(110)", "notation": "A star marks what is bound to the surface. Cp is cyclopentadienyl.", "series": [{"series": "Selective deposition: HfCpCl₃ [trichloro(cyclopentadienyl)hafnium] on each surface", "what_changes": "the surface"}, {"series": "Selective deposition: each precursor on bare Mo(110)", "what_changes": "the precursor"}], "method": {"slab": "The slab was cut from the bulk crystal, with 4 atomic layers. The lowest 2 are held at the bulk's places. For this record DFT relaxed all but the 32 held atoms of the slab's 64 (Mo₆₄), in a periodic cell of 10.89 by 10.89 Å at 109° (1.12 nm²) that is 27.5 Å high.", "dft": "Plane-wave PAW DFT, with a cutoff of 510 eV (around which the plane waves fade out), a 3×3 mesh of k-points centred on Γ, Gaussian smearing of 0.2 eV and a dipole correction. Each gas is one molecule in a box, at the same cutoff. Structures were converged on r²SCAN+rVV10's own forces, to 0.03 eV/Å unless a doubt says otherwise, by our optimiser, in which a learned potential only chooses the next point. Each energy is then a single point with a search for lower electronic states, magnetic ones included. The values in optB88-vdW, rev-vdW-DF2 and RPBE are such single points on r²SCAN+rVV10's structures, and not those methods' own minima or saddles. RPBE has no dispersion term, so can put a state that dispersion binds, as it does a large adsorbed molecule, far too high.", "search_for_poses": "Poses of the whole molecule were proposed by the learned potential PET-MAD-S 1.6.0 and another learned potential, from 240 starts and by brief heating. DFT relaxed 7 of the lowest. The bound state is the lowest that stayed whole, of those and of the reactions' own starts, and a lower one may exist.", "search_for_reactions": "The sorts of reaction were chosen by rule, from the molecule's groups and the face's sites. Each was searched with the potential PET-MAD (PET-MAD-S 1.6, learned from r²SCAN without spin), with D3(BJ) added, from many docked starts at a few sites of each kind and from the lowest poses, by climbing from half-made bonds and by driving them. DFT followed the likeliest paths of the likeliest sorts, going by their tops and by how firmly their products are held. A product is its own path's, and a lower one may lie at another site. A saddle has a negative curvature in DFT, and was followed down on both sides. No barrier was searched for between the gas, the bound state and a path's own start. A lower path, or another reaction altogether, may exist.", "warnings": "The optimiser's points go through the program's interface for dynamics, which can warn of a trajectory's energy whenever the search jumps to an unrelated structure. A real change of electronic state at a given structure shows against its single point, and is then listed as a doubt.", "states": "All of these are r²SCAN+rVV10's, unless a key names another method. An atom's number is its place in the cell, and a bonded neighbour is any atom within about 1.3 times the sum of the covalent radii, which at a saddle can be a mere contact. Energies count from the surface before the step, with any arriving gas far away. An imaginary wavenumber is from DFT's curvature along a direction that the optimiser's model gave, so its size is a lower limit. Where a molecule has no bound empty level, its LUMO is a state of its box. A d band's centre is taken from 10 eV below the Fermi level to 5 eV above. The dipole is the whole cell's, and is positive where its positive end is on top. Positions are those of the molecule and the atoms that hold it, with the vacuum along +z."}, "known_errors": ["This method's transition states missed our check against measurements: r²SCAN+rVV10 put 18 of 19, mostly of small molecules on silicon and metals, lower against the gas than experiments do, and was off by 0.38 eV on average (76% of their mean size, or 3.7 decades in a rate at 250 °C), and rev-vdW-DF2 by 0.30 eV (59%). A second check judged r²SCAN+rVV10's mean errors by pass marks that we fixed beforehand. Its measurements are mostly of small molecules, and its desorptions mostly of weakly bound ones, near 200 K. The 55 free-energy barriers to desorption from metals were 22% off, mostly too high, which passes, but is no better than guessing one value for all (rev-vdW-DF2 was 30% off, mostly too low, and misses). Without Au and Ag r²SCAN+rVV10's error is 32%, which would miss. The 31 on bare oxides and graphite were 18% off, which passes (rev-vdW-DF2 was 29% off, and misses). The 20 prefactors of desorption were 1.5 decades off, mostly too high, which only just passes, but is no better than guessing one value for all. The 16 free-energy barriers to a first reaction on metals were 26% off, mostly too low, which misses (rev-vdW-DF2 was 26% off, mostly too low, and misses). The 14 free-energy barriers to a layer's decomposition on metals were 51% off, mostly too high, which misses, and is no better than guessing one value for all (rev-vdW-DF2 was 50% off, and misses). The worst was four times too high, in a perfect layer that left its fragments no free site, and 3 more layers gave no value. The 10 chances that a precursor reacts at a collision were 4.2 decades off, too high in 8, which misses, and is no better than guessing one value for all (rev-vdW-DF2 was 4.0 decades off, too high in 8, and misses). About half of those references are our estimates from the dose that saturates a face, whereas the calculation is for its best site. The 12 chances that H₂ or CH₄ reacts at a collision with a metal were 1.6 decades off, too high in 12, which passes (rev-vdW-DF2 was 1.0 decades off, too high in 10, and passes). The 43 full layers' densities were 27% off, which misses. On metals the outcome was right for 42 of 43 molecules that react on heating, and 18 of 27 that leave whole, which misses. Another 5 of its slowest cases hadn't ended. No rate was checked for a precursor of Mo, Ru or Hf, on a native oxide, or for any precursor on a layer.", "In r²SCAN+rVV10, 39 bound states moved by 0.02 eV on average (1% of the binding), and by 0.2 eV at most. The tops of 34 fastest reactions moved by 0.11 eV (11% of the barrier): four were lower by 0.1 to 0.5 eV, and three were higher, the worst by 0.8 and 1.2 eV. Once a slower reaction's top fell by 0.5 eV, which made it the fastest. Both searches share their potentials and their rules for sites, so they can miss the same path.", "Outside the rates, energies are electronic ones, extrapolated to no smearing, with no zero-point, thermal or entropy terms and no spin–orbit coupling. They hold for this slab and coverage, and the slab's size wasn't varied for this case.", "The face is one ideal slab, without steps, defects or impurities other than any that its description names, and it carries one such molecule in each cell.", "These are calculated steps on ideal slabs, and no forecast of whether or where a film grows, even where the methods agree. A rule that we built on such steps called 22 of 50 published cases of selective deposition rightly (44%), where always saying “no selectivity” gets 25."], "doubts": ["Some of these results are doubtful; see the notes after them."], "binding": {"value": {"quantity": "adsorption energy, which is negative where it binds. With its sign turned it's the barrier to desorption, if none lies in the way of adsorption", "eV": {"r²SCAN+rVV10": -3.25, "optB88-vdW": -2.82, "rev-vdW-DF2": -2.9, "RPBE": -0.77}, "agreement": "The slab's 3 methods with dispersion agree on the sign, and span 0.43 eV, or 13% of r²SCAN+rVV10's value. RPBE, without dispersion, has the same sign as r²SCAN+rVV10."}, "relaxed_poses_above_the_lowest_in_r²SCAN+rVV10_eV": "0.00 (it reacted), 0.00 (it reacted), 0.00 (it reacted), 0.00 (it reacted), 0.25, 0.25, 0.25. These are the relaxations' own energies, before any search for a lower magnetic state.", "held_by": "4 bonds between its Hf and the face's Mo and 7 bonds between its Cl and the face's Mo", "shortest_distances_Å": {"its Hf to the face's Mo": 2.79, "its Cl to the face's Mo": 2.49}, "its_most_stretched_bond": "Hf–Cl, by 27%", "states": {"the surface alone": {"bonded_neighbours_Å": {"Mo50": "10 Mo at 2.65 to 3.15", "Mo62": "10 Mo at 2.65 to 3.14"}, "bader_charges_e": {"Mo50": -0.07, "Mo62": -0.07}, "work_function_eV": 4.74, "d_band_centres_from_the_fermi_level_eV": {"Mo50": -0.34, "Mo62": -0.34}, "dipole_e_Å": 0.08}, "the free molecule": {"bonded_neighbours_Å": {"Hf65": "Cl78 2.33, Cl76 2.33, Cl77 2.33, C66 2.47, C69 2.48, C68 2.48, C67 2.48, C70 2.48"}, "bader_charges_e": {"Hf65": 2.33}, "homo_lumo_gap_eV": {"r²SCAN+rVV10": 4.69}}, "the bound molecule": {"bonded_neighbours_Å": {"Mo50": "Cl77 2.55, 10 Mo at 2.61 to 3.22, Hf65 2.80", "Mo62": "Cl76 2.61, 10 Mo at 2.61 to 3.17, Hf65 2.79", "Hf65": "C67 2.45, C66 2.47, C68 2.48, C70 2.51, C69 2.51, Cl78 2.49, Cl77 2.64, Cl76 2.97, Mo62 2.79, Mo50 2.80, Mo61 3.36, Mo51 3.58"}, "bader_charges_e": {"Mo50": -0.06, "Mo62": -0.08, "Hf65": 1.78, "sum over the atoms from the gas": -0.81}, "work_function_eV": 3.86, "dipole_e_Å": 0.6}}, "vibrations": {"method": "r²SCAN+rVV10, harmonic, with imaginary wavenumbers written as negative", "moving_atoms": "C5H5Cl3Hf", "zero_point_energy_less_the_reactants_eV": -0.01, "wavenumbers_per_cm": [3229, 3220, 3209, 3199, 3115, 1454, 1447, 1381, 1376, 1272, 1134, 1077, 1068, 1026, 1016, 922, 898, 854, 852, 836, 814, 802, 616, 614, 291, 285, 278, 268, 239, 224, 183, 176, 162, 146, 139, 111, 104, 72, 63, 57, 46, 35]}, "positions_Å": "Mo49 3.69 5.12 12.62; Mo50 2.74 7.78 12.58; Mo54 5.48 7.68 12.61; Mo57 -1.79 5.13 12.61; Mo58 -2.82 7.77 12.64; Mo61 0.97 5.10 12.70; Mo62 -0.07 7.66 12.57; Hf65 1.32 7.54 14.99; C66 0.19 9.34 16.24; C67 0.37 8.25 17.13; C68 1.77 8.10 17.36; C69 2.44 9.10 16.61; C70 1.48 9.86 15.92; H71 -0.75 9.72 15.87; H72 -0.41 7.64 17.55; H73 2.23 7.35 17.98; H74 3.51 9.24 16.56; H75 1.68 10.74 15.32; Cl76 -1.54 6.86 14.57; Cl77 3.85 6.84 14.67; Cl78 1.06 5.08 15.27"}, "reactions": [{"sort": "scission of its Hf–Cl bond", "equation": "HfCpCl₃ → Hf(C₅H₅)Cl₂* + Cl*", "reacting_bonds": {"where_the_path's_search_began": "over one Mo atom", "bonds_to_break": ["Hf65–Cl78"], "pairs_that_the_search_drew_together": ["Hf65–Mo52", "Cl78–Mo52"]}, "outcome": "No barrier was found along this path. DFT followed it downhill to the reacted state. It starts 0.45 eV below the reactants apart, with the gas's nearest atom 3.9 Å from one of the surface's.", "values": [{"quantity": "reaction energy with all the products on the surface, from the reactants apart", "eV": {"r²SCAN+rVV10": -3.5, "optB88-vdW": -3.06, "rev-vdW-DF2": -3.13, "RPBE": -1.08}, "agreement": "The slab's 3 methods with dispersion agree on the sign, and span 0.44 eV, or 13% of r²SCAN+rVV10's value. RPBE, without dispersion, has the same sign as r²SCAN+rVV10."}], "states": [{"state": "the path's start", "is": "no minimum, but the point from which DFT's free relaxation began, as the potential's search placed it", "energy_eV": -0.45, "lengths_Å": {"Hf65–Cl78": 2.34, "Hf65–Mo52": 5.28, "Cl78–Mo52": 3.99}}, {"state": "the path's end", "is": "a minimum", "energy_eV": -3.5, "lengths_Å": {"Hf65–Cl78": 3.45, "Hf65–Mo52": 2.91, "Cl78–Mo52": 2.58}, "bonded_neighbours_Å": {"Mo52": "Cl78 2.58, 10 Mo at 2.64 to 3.22, Hf65 2.91", "Hf65": "Cl76 2.47, Cl77 2.62, C67 2.48, C68 2.48, C66 2.48, C69 2.49, C70 2.49, Mo53 2.79, Mo52 2.91, Mo49 3.15, Mo56 3.18", "Cl78": "Mo64 2.50, Mo63 2.56, Mo52 2.58"}, "bader_charges_e": {"Mo52": -0.01, "Hf65": 1.76, "Cl78": -0.67, "sum over the atoms from the gas": -0.8}, "work_function_eV": 3.92, "dipole_e_Å": 0.56, "other_bonds_since_the_reactants": "Mo49–Hf65, Mo49–Cl76, Mo53–Hf65, Mo53–Cl77, Mo54–Cl77, Mo56–Hf65, Mo63–Cl78 and Mo64–Cl78 formed"}], "positions_Å": {"the path's end": "Mo49 3.61 5.10 12.66; Mo52 4.56 2.54 12.65; Mo53 6.42 5.17 12.58; Mo54 5.40 7.71 12.64; Mo63 2.77 0.00 12.61; Mo64 1.73 2.60 12.60; Hf65 5.49 4.05 14.96; C66 6.17 4.08 17.35; C67 5.31 2.97 17.18; C68 5.96 2.04 16.33; C69 7.22 2.58 15.97; C70 7.35 3.84 16.61; H71 5.95 4.97 17.93; H72 4.32 2.85 17.61; H73 5.57 1.08 16.01; H74 7.98 2.09 15.37; H75 8.19 4.51 16.51; Cl76 3.29 5.14 15.20; Cl77 6.37 6.51 14.78; Cl78 3.02 1.68 14.53"}}, {"sort": "scission of one of its C–H bonds", "equation": "HfCpCl₃ → C₅H₄Cl₃Hf* + H*, by C–H scission", "reacting_bonds": {"where_the_path's_search_began": "at a C bonded to two C, one H and one Hf, over one Mo atom", "bonds_to_break": ["C68–H73"], "pairs_that_the_search_drew_together": ["H73–Mo51", "C68–Mo51"]}, "outcome": "One saddle was found on the path. The product has a lower form, which a learned potential found and DFT relaxed, and the way to it wasn't calculated. The reaction energy is that form's.", "doubts": ["Some of these results are doubtful; see the notes after them."], "values": [{"quantity": "barrier, from the bound molecule to the highest saddle", "eV": {"r²SCAN+rVV10": 0.45, "optB88-vdW": 0.5, "rev-vdW-DF2": 0.42, "RPBE": 0.66}, "agreement": "The slab's 3 methods with dispersion span 0.08 eV, or 18% of r²SCAN+rVV10's value."}, {"quantity": "energy of the highest saddle, from the reactants apart", "eV": {"r²SCAN+rVV10": -2.8, "optB88-vdW": -2.32, "rev-vdW-DF2": -2.48, "RPBE": -0.11}, "agreement": "The slab's 3 methods with dispersion agree on the sign, and span 0.48 eV, or 17% of r²SCAN+rVV10's value. RPBE, without dispersion, has the same sign as r²SCAN+rVV10."}, {"quantity": "reaction energy with all the products on the surface, from the reactants apart", "eV": {"r²SCAN+rVV10": -3.59, "optB88-vdW": -3.04, "rev-vdW-DF2": -3.19, "RPBE": -0.75}, "agreement": "The slab's 3 methods with dispersion agree on the sign, and span 0.55 eV, or 15% of r²SCAN+rVV10's value. RPBE, without dispersion, has the same sign as r²SCAN+rVV10."}], "states": [{"state": "the saddle", "is": "a saddle", "energy_eV": -2.8, "lengths_Å": {"C68–H73": 1.5, "H73–Mo51": 1.85, "C68–Mo51": 2.23}, "imaginary_wavenumber_per_cm": 1029, "bonded_neighbours_Å": {"Mo51": "H73 1.85, C68 2.23, 10 Mo at 2.68 to 3.22, Hf65 3.32", "C68": "C67 1.43, C69 1.43, Mo51 2.23, Hf65 2.42", "H73": "Mo51 1.85"}, "bader_charges_e": {"Mo51": 0.31, "C68": -0.4, "H73": -0.14, "sum over the atoms from the gas": -1.32}, "work_function_eV": 3.91, "dipole_e_Å": 0.56, "other_bonds_since_the_reactants": "Mo49–Cl78, Mo50–Hf65, Mo50–Cl78, Mo51–Hf65, Mo54–Cl78, Mo57–Cl77, Mo58–Cl77, Mo61–Hf65 and 3 more formed, and Hf65–Cl77 parted"}, {"state": "the settled product", "bonded_neighbours_Å": {"Mo51": "C67 2.47, C68 2.52, 10 Mo at 2.62 to 3.21, Hf65 3.30", "C68": "C69 1.44, C67 1.45, Mo63 2.24, Mo51 2.52, Hf65 2.54", "H73": "Mo56 1.92, Mo52 2.04, Mo53 2.04"}, "bader_charges_e": {"Mo51": 0.23, "C68": -0.5, "H73": -0.5}, "work_function_eV": 3.93, "dipole_e_Å": 0.54}], "notes_on_the_results": {"doubts": ["In its product's settled form a further bond (Hf–Cl) is 38% longer than in the gas, and so has all but parted.", "By the path's start, Mo50–Hf65, Mo51–Hf65, Mo57–Cl77, Mo58–Cl77, Mo61–Hf65, Mo62–Hf65 and Mo62–Cl77 formed, and Hf65–Cl77 parted too. The energies include that.", "Another proposed path, which might be lower, came to nothing in DFT. It reacted in another way first."]}}], "other_sorts_that_were_searched": [{"sort": "scission of its Hf–C₅H₅ bond", "equation": "HfCpCl₃ → HfCl₃* + C₅H₅*", "outcome": "The potential ranked it behind those above, so DFT didn't follow it."}], "rates": {"about": "Rates are by transition-state theory, from each named method's energies on r²SCAN+rVV10's structures, with a value for each temperature. The spread is the range of the methods' logarithms. rev-vdW-DF2 and optB88-vdW are close kin, so their agreement shows little. Gases are ideal, with their translation, rigid rotation, symmetry number and spin. Calculated vibrations are r²SCAN+rVV10's harmonic ones, of the whole molecule and of the surface's light atoms that it engages. A small imaginary one counts as real, and any under 50 cm⁻¹ is raised to that. Estimated vibrations come from a rule of ours, which turns a gas's rigid motions into soft vibrations and is fitted to calculated ones, so their prefactors are only typical ones. On 919 calculated states, most of them outside that fit, it misses the free energy's thermal part by 12% on average (about 13-fold in a rate at 280 °C), and by far more with bulky ligands, so it's shifted to match a like calculated state where there is one. Every site is taken to cover 0.2 nm², to match the calculated one, to ignore its neighbours and to trap each molecule that strikes it while it's empty. Desorption follows from that by detailed balance. “At once” marks a constant over kT/h, about 10¹³ s⁻¹, where this theory fails and no spread is given. A reaction's rate is how fast an unreacted site is converted for good, if that were its only reaction. A product can fall back until its by-product leaves, or until a further step uses it up, which is assumed to take a second. Only the time that a site spends unreacted is counted, so a rate can exceed that step's. A reaction with no barrier, whose product lies below the bound molecule, is taken straight from the gas, with no wait as that molecule, so its rate is an upper limit. An H atom that splits off an arriving molecule on a metal is assumed not to return. The rate includes the wait for a molecule, so it can't exceed the collisions, and methods that all reach that limit may still differ on the barrier. Tunnelling, other conformers and a weakly bound molecule's free gliding are left out, so the spread isn't the whole error. These are single steps on an ideal face, and not rates of growth.", "celsius": [150, 250, 350, 450], "gas_pressure_Pa": 10, "log10_collisions_with_a_site_per_second": [4.1, 4.1, 4.1, 4.0], "the_whole_molecule": {"vibrations": "calculated", "entropy_of_adsorption_J_per_mol_K_at_250_C_and_1_bar": -204, "desorption": {"log10_prefactor_per_second_at_250_C": 18.5, "arrhenius_activation_energy_eV_at_250_C": {"r²SCAN+rVV10": 3.16, "rev-vdW-DF2": 2.81, "optB88-vdW": 2.73}, "log10_rate_constant_per_second": {"r²SCAN+rVV10": [-19.1, -11.9, -7.1, -3.6], "rev-vdW-DF2": [-15.0, -8.6, -4.2, -1.1], "optB88-vdW": [-14.1, -7.8, -3.6, -0.6], "spread": [5.0, 4.1, 3.5, 3.0]}}, "log10_share_of_sites_taken_if_it_did_not_react": {"r²SCAN+rVV10": [0.0, 0.0, 0.0, 0.0], "rev-vdW-DF2": [0.0, 0.0, 0.0, 0.0], "optB88-vdW": [0.0, 0.0, 0.0, 0.0], "spread": [0.0, 0.0, 0.0, 0.0]}}, "reactions": [{"equation": "HfCpCl₃ → Hf(C₅H₅)Cl₂* + Cl*", "note": "No barrier was found on the path to its product, so its rate is an upper limit.", "vibrations": "calculated", "log10_chance_that_a_colliding_molecule_reacts_before_it_leaves": {"r²SCAN+rVV10": [0.0, 0.0, 0.0, 0.0], "rev-vdW-DF2": [0.0, 0.0, 0.0, 0.0], "optB88-vdW": [0.0, 0.0, 0.0, 0.0], "spread": [0.0, 0.0, 0.0, 0.0]}, "log10_rate_per_site_per_second_if_it_were_the_only_reaction": {"r²SCAN+rVV10": [4.1, 4.1, 4.1, 4.0], "rev-vdW-DF2": [4.1, 4.1, 4.1, 4.0], "optB88-vdW": [4.1, 4.1, 4.1, 4.0], "spread": [0.0, 0.0, 0.0, 0.0]}}, {"equation": "HfCpCl₃ → C₅H₄Cl₃Hf* + H*, by C–H scission", "note": "By r²SCAN+rVV10 at 250 °C its H could return within a second, so its rate holds only if that H is carried off.", "vibrations": "calculated and estimated", "over_its_transition_state_from_the_bound_molecule": {"log10_prefactor_per_second_at_250_C": 13.2, "arrhenius_activation_energy_eV_at_250_C": {"r²SCAN+rVV10": 0.44, "rev-vdW-DF2": 0.41, "optB88-vdW": 0.5}, "log10_rate_constant_per_second": {"r²SCAN+rVV10": [7.9, 8.9, 9.6, 10.1], "rev-vdW-DF2": [8.3, 9.2, 9.8, 10.3], "optB88-vdW": [7.3, 8.4, 9.2, 9.7], "spread": [1.0, 0.8, 0.6, 0.6]}}, "log10_reverse_rate_constant_per_second": {"r²SCAN+rVV10": [3.3, 5.2, 6.4, 7.4], "rev-vdW-DF2": [4.2, 5.9, 7.1, 7.9], "optB88-vdW": [4.1, 5.8, 7.0, 7.9], "spread": [0.9, 0.7, 0.7, 0.5]}, "log10_chance_that_a_colliding_molecule_reacts_before_it_leaves": {"r²SCAN+rVV10": [0.0, 0.0, 0.0, 0.0], "rev-vdW-DF2": [0.0, 0.0, 0.0, 0.0], "optB88-vdW": [0.0, 0.0, 0.0, 0.0], "spread": [0.0, 0.0, 0.0, 0.0]}, "log10_rate_per_site_per_second_if_it_were_the_only_reaction": {"r²SCAN+rVV10": [4.1, 4.1, 4.1, 4.0], "rev-vdW-DF2": [4.1, 4.1, 4.1, 4.0], "optB88-vdW": [4.1, 4.1, 4.1, 4.0], "spread": [0.0, 0.0, 0.0, 0.0]}}]}, "notes_on_the_results": {"doubts": ["The bound molecule has a bond far longer than in the gas (Hf–Cl, by 27%), so it's only loosely called whole."]}, "run_times": ["placing of the adsorbate's starts, by geometry alone: 4 s on 4 vCPUs (Intel Xeon).", "relaxations with a learned potential, and not DFT, 2 runs (78 atoms): 4 to 39 s each on one shared H100.", "anneals by molecular dynamics, and relaxations with a learned potential, and not DFT, 3 runs (78 atoms): 21 to 39 s each on one shared H100.", "search for poses with the learned potential PET-MAD-S 1.6.0 and D3 (78 atoms): 408 s on 16 vCPUs (Intel Xeon).", "r²SCAN+rVV10 relaxation, with the learned potential PET-MAD choosing the steps, 9 runs (64 to 78 atoms): 118 to 2,605 s each on 16 vCPUs (AMD EPYC, Intel Xeon).", "r²SCAN+rVV10 single point, with a search for lower electronic states, 8 runs (64 to 78 atoms): 607 to 3,290 s each on 16 vCPUs (AMD EPYC, Intel Xeon).", "r²SCAN+rVV10 relaxation of a molecule in the DFT code, with the learned potential PET-MAD choosing the steps (14 atoms): 46 s on 8 vCPUs (AMD EPYC).", "r²SCAN+rVV10 single point of a molecule in the DFT code, with a search for lower electronic states (14 atoms): 61 s on 8 vCPUs (AMD EPYC).", "search for the step's paths with the learned potential PET-MAD and D3(BJ), 3 runs (78 atoms): 398 to 4,292 s each on 32 vCPUs (Intel Xeon).", "r²SCAN+rVV10 search for saddles and their ends in the DFT code, with the learned potential PET-MAD choosing the steps, 2 runs (78 atoms): 533 to 3,355 s each on 32 vCPUs (AMD EPYC).", "rev-vdW-DF2 single point of a molecule in the DFT code, with a search for lower electronic states (14 atoms): 72 s on 8 vCPUs (Intel Xeon).", "optB88-vdW single point of a molecule in the DFT code, with a search for lower electronic states (14 atoms): 49 s on 8 vCPUs (Intel Xeon).", "RPBE single point of a molecule in the DFT code, with a search for lower electronic states (14 atoms): 40 s on 8 vCPUs (Intel Xeon).", "rev-vdW-DF2 single point, with a search for lower electronic states, 4 runs (64 to 78 atoms): 335 to 1,483 s each on 16 vCPUs (AMD EPYC, Intel Xeon).", "optB88-vdW single point, with a search for lower electronic states, 4 runs (64 to 78 atoms): 237 to 1,284 s each on 16 vCPUs (AMD EPYC, Intel Xeon).", "RPBE single point, with a search for lower electronic states, 4 runs (64 to 78 atoms): 231 to 1,146 s each on 16 vCPUs (AMD EPYC, Intel Xeon).", "rev-vdW-DF2 single points on 3 structures in the DFT code, with a search for lower electronic states (78 atoms): 1,059 s on 16 vCPUs (AMD EPYC).", "optB88-vdW single points on 3 structures in the DFT code, with a search for lower electronic states (78 atoms): 1,183 s on 16 vCPUs (AMD EPYC).", "RPBE single points on 3 structures in the DFT code, with a search for lower electronic states (78 atoms): 4,699 s on 16 vCPUs (Intel Xeon).", "r²SCAN+rVV10 force constants by finite differences in the DFT code, 6 runs (78 atoms): 946 to 2,796 s each on 16 vCPUs (AMD EPYC, Intel Xeon).", "r²SCAN+rVV10 force constants by finite differences in the DFT code (14 atoms): 1,168 s on 8 vCPUs (Intel Xeon)."]}